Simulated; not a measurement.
{"formula": "KAuSn3", "space_group": "I4mm", "property": "electric field gradients and quadrupole couplings", "method": {"name": "r²SCAN", "program": "dft", "known_error": "These runs use's own PAW data, which differ from the ground state's."}, "notes": ["The gradients are for atoms at rest. Vzz is the tensor's principal value of largest size. A coupling is the size of eQVzz/h, for the isotope's tabulated quadrupole moment Q (Stone, IAEA, INDC(NDS)-0833, 2021). A site's number counts its element's sites in the structure's order.", "Spin–orbit coupling is left out, which can move the gradients at and beside Au and Sn. In our tests it moved some heavy elements' by next to nothing, and Bi's in Bi₂Se₃ by over half."], "caution": "Some of these results are doubtful; see the notes after them.", "structure": {"cell": {"a": 4.935, "c": 11.639}, "sites": [["K", "2a", 0, 0, 0], ["Au", "2a", 0, 0, 0.3692], ["Sn", "2a", 0, 0, 0.6027], ["Sn", "4b", 0, 0.5, 0.2561]], "relaxed_in": "r²SCAN", "starting_structure": "a calculated one from the Alexandria database"}, "values": {"sites": {"K": {"Vzz_1e21_V_per_m2": 0.72, "asymmetry": 0.0, "isotope": "39K", "quadrupole_coupling_size_MHz": 1.05, "highest_NQR_line_MHz": 0.527}, "Au": {"Vzz_1e21_V_per_m2": -8.66, "asymmetry": 0.0, "Vzz_axis": "along c (towards a neighbouring Sn)", "isotope": "197Au", "quadrupole_coupling_size_MHz": 115, "highest_NQR_line_MHz": 57.3}, "Sn1": {"Vzz_1e21_V_per_m2": -11.0, "asymmetry": 0.0}, "Sn2": {"Vzz_1e21_V_per_m2": -11.1, "asymmetry": 0.95}}}, "ground_state": {"method": "r²SCAN", "program": "dft", "energy_above_hull_meV_per_atom": 0, "magnetic_order": "none"}, "notes_on_the_results": {"notes": ["By Löwdin's projections in the DFT code, Au's d orbitals hold 9.65 electrons, and dxy + dx²−y² − (dxz + dyz)/2 − dz² is −0.04, with z along the axis of Vzz. These counts move charge from anions to cations, so they compare only between sites with like neighbours, and to about 0.03 electron. A positive imbalance makes Vzz more positive, but uneven p orbitals, which aren't counted, often outweigh it.", "The gradient at Au is less sure than the known error says. Those of linear gold(I) were 11 to 38% too small, and those of square-planar gold(III) up to 1.9 mm/s off, most of all where the measured one is near zero.", "At K, Sn1 and Sn2, a coarser mesh of k-points may change the gradient by up to a quarter, or by 0.04 × 10²¹ V/m² where it is small.", "Where the asymmetry is near 1, Vzz's sign and axis say little."]}, "run_times": {"this_property": ["r²SCAN single point with electric field gradients (5 atoms, 3,087 k-points): 68 s on 4 vCPUs (Intel Xeon).", "r²SCAN single point with electric field gradients on a coarser k-mesh as a check (5 atoms, 1,600 k-points): 63 s on 4 vCPUs (Intel Xeon).", "r²SCAN single point (5 atoms, 600 k-points): 23 s on 4 vCPUs (Intel Xeon).", "Together these used 10 vCPU-minutes."]}}